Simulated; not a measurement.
{"formula": "RhAuZn2", "space_group": "P4/mmm", "property": "electron–phonon coupling and superconductivity", "method": {"name": "Harmonic phonons and their coupling to the electrons by linear response in PBEsol, with spin–orbit coupling, and then the isotropic Eliashberg equations, with an assumed μ* of 0.13, the conventional value (arXiv:cond-mat/9604124), which we take at the phonons' root mean square energy", "program": "dft", "known_error": "In our tests on 11 heavy superconductors it gave 0.4 to 3.4 times the measured transition temperatures, and typically 0.8 times."}, "notes": ["The mesh of phonons stands for a supercell 12 Å wide. The electrons' smearing of 0.4 eV, with which the phonons were calculated, can hide a weak charge-density wave. For the sums over the Fermi surface, the phonons and their coupling were interpolated onto a much denser mesh.", "A transition temperature of zero means that none was found down to 0.1 K.", "It's in PBEsol since we don't run r²SCAN's linear response with spin–orbit coupling."], "caution": "Some of these results are doubtful; see the notes after them.", "values": {"electron_phonon_coupling_lambda": 0.15, "lambda_by_the_element_that_moves": {"Rh": 0.05, "Au": 0.05, "Zn": 0.06}, "three_lowest_branches_share_of_lambda_percent": 47, "most_strongly_coupled_share_of_the_zone_that_gives_half_of_lambda_percent": 35, "superconducting_temperature_K": 0.0, "superconducting_temperature_at_other_mu_star_K": {"0.10": 0, "0.16": 0}, "superconducting_temperature_anisotropic_K": 0.0, "sommerfeld_coefficient_with_phonon_enhancement_mJ_per_K2_per_mol_of_formula_units": 2.0, "states_of_both_spins_at_fermi_level_per_eV_per_atom": 0.19, "plasma_energy_eV": 4.5, "root_mean_square_fermi_speed_1e6_m_per_s": 0.77, "coupling_weighted_logarithmic_mean_phonon_energy_meV": 13, "coupling_weighted_root_mean_square_phonon_energy_meV": 15, "lambda_times_mean_square_phonon_energy_meV2": 35, "phonon_energy_below_which_half_of_lambda_lies_meV": 13, "highest_phonon_energy_meV": 28}, "structure": {"cell": {"a": 4.056, "c": 3.478}, "sites": [["Rh", "1a", 0, 0, 0], ["Au", "1c", 0.5, 0.5, 0], ["Zn", "2e", 0, 0.5, 0.5]], "relaxed_in": "r²SCAN", "starting_structure": "a calculated one from the Open Quantum Materials Database"}, "ground_state": {"method": "r²SCAN", "program": "dft", "energy_above_hull_meV_per_atom": 0, "magnetic_order": "none"}, "notes_on_the_results": {"notes": ["The values aren't for the structure given, but for the one to which it relaxes again in PBEsol without spin–orbit coupling, where its volume is 1.5% smaller.", "With an eighth of the points on the mesh for the Fermi surface, λ comes out 2% lower. The full mesh's density of states is within 3% of the converged one. The phonons' own mesh wasn't refined. At q = (0.5, 0, 0), q = (0.5, 0, 0.5), q = (0.5, 0.5, 0) and q = (0.5, 0.5, 0.5) in the reciprocal axes of the cell that is given, where a distortion would double the primitive cell, the phonons are merely interpolated, so an instability there could be missed."]}, "run_times": {"this_property": ["PBEsol single point (4 atoms, 144 k-points): 5 s on 4 vCPUs (Intel Xeon).", "PBEsol relaxation, 2 runs (4 atoms): 12 s (686 k-points, 5 steps) and 28 s (3,718 k-points, 4 steps) on 4 vCPUs (Intel Xeon).", "PBEsol+SOC DFPT electron–phonon coupling with its ground state, Boltzmann resistivity and Eliashberg equations (4 atoms, 972 k-points, 36-point q-mesh, 18,432-point fine k- and q-mesh): 15 min on 60 vCPUs (Intel Xeon).", "Together these used 15 vCPU-hours."]}}